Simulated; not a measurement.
{"formula": "TbOs2Si2", "space_group": "I4/mmm", "property": "core-level binding energy in X-ray photoemission", "of": {"line": "Si 2p3/2"}, "method": {"name": "HSE06 without the valence electrons' spin–orbit coupling, with a core electron lifted to the Fermi level on one atom in a supercell of 40 atoms, and the valence electrons relaxed (ΔSCF)", "program": "our DFT code", "known_error": "In our tests without moments, this calculation in HSE06 missed 25 measured lines of B to Ti by 0.45 eV on average, mostly on the low side."}, "notes": ["The energies are the calculation's own, with no measured line to set their scale. In the supercell, our DFT code's search for a lower state of the electrons was off. Satellites, vibrations and surfaces are left out.", "The remaining notes are on the crystal's structure and ground state.", "Tb is calculated as trivalent, with its 4f electrons held in the core, so their moment and levels are left out. Its PAW file is pslibrary's, regenerated with an added f projector that was set by agreement with VASP.", "The ground state's values with spin–orbit coupling are our DFT code's without it, plus the changes that VASP finds in r²SCAN, since our DFT code can't add it with our PAW files that hold 4f electrons in the core."], "structure": {"cell": {"a": 4.166, "c": 9.625}, "sites": [["Tb", "2a", 0, 0, 0], ["Os", "4d", 0, 0.5, 0.25], ["Si", "4e", 0, 0, 0.3701]], "relaxed_in": "r²SCAN", "starting_structure": "a measured one from the Crystallography Open Database"}, "values": {"binding_energy_from_the_fermi_level_eV": 98.61, "counted_from": "the Fermi level"}, "ground_state": {"method": "r²SCAN", "program": "our DFT code", "energy_above_hull_meV_per_atom": 0, "magnetic_order_without_4f_moments": "none"}, "notes_on_the_results": {"notes": ["The same calculation in plain r²SCAN gives 100.33 eV. Part of that difference is the core's own, and alike in all of the element's crystals."]}, "run_times": {"this_property": ["Our DFT code, HSE06 single point (5 atoms, 256 k-points): 42 s on 16 vCPUs (AMD EPYC).", "Our DFT code, HSE06 ΔSCF core-level binding energy from a ground state and a spin-polarised core-hole run (40 atoms, 32 k-points): 14 min on 32 vCPUs (AMD EPYC).", "Our DFT code, r²SCAN single point (5 atoms, 256 k-points): 8 s on 4 vCPUs (AMD EPYC).", "Our DFT code, r²SCAN ΔSCF core-level binding energy from a ground state and a spin-polarised core-hole run (40 atoms, 32 k-points): 38 s on 16 vCPUs (AMD EPYC).", "Together these used 7.8 vCPU-hours."]}}